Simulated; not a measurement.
{"formula": "TiBrCl2", "space_group": "Amm2", "property": "refractive index and optical absorption", "method": {"name": "r²SCAN+U+rVV10 by independent particles, moved to HSE06's gap, without excitons, local fields, phonons or spin–orbit coupling", "program": "dft", "known_error": "We have no test on magnets, and in our tests on 54 other crystals with direct gaps over 1.2 eV, it missed the refractive index measured below the gap by 3% on average."}, "notes": ["In a magnet one shift for all transitions is crude, and those within an ion's own shell, which colour many such crystals, are missing. Local fields would lower the index and the absorption most for light polarised perpendicular to its chains.", "HSE06 can hold up moments and open a false gap in a compound that is really a metal, as many with one d electron or a mixed valence are.", "The onsets share the error of HSE06's gap. In our tests on 44 magnetic insulators of 3d metals, HSE06 missed the measured gap, mostly an edge of absorption, by 0.7 eV on average, and was usually too wide.", "Coordinates of k are in the reciprocal axes of the conventional cell.", "The remaining notes are on the crystal's structure and ground state.", "In our tests on five chlorides and bromides, the gap in r²SCAN with a U was up to 1.5 eV too narrow.", "r²SCAN+U+rVV10 can choose the wrong magnetic order, or give one to a crystal that really has none.", "A U can give moments to a compound with one d electron that really has none, as it does the metal SrVO₃, and VO₂, whose ions really pair."], "caution": "Some of these results are doubtful; see the notes after them.", "structure": {"cell": {"a": 5.979, "b": 11.156, "c": 6.292}, "sites": [["Ti", "4c", 0.2531, 0, 0], ["Br", "4d", 0, 0.1608, 0.1679], ["Cl", "2a", 0, 0, 0.6976], ["Cl", "2b", 0.5, 0, 0.3057], ["Cl", "4e", 0.5, 0.1492, 0.8431]], "relaxed_in": "r²SCAN+U+rVV10 (U = 1.4 eV on Ti)", "starting_structure": "a calculated one from the Open Quantum Materials Database"}, "values": {"refractive_index_at_long_wavelengths": 1.99, "electronic_permittivity": 3.97, "refractive_index_at_589_nm": 2.08, "refractive_index_at_589_nm_by_polarisation": {"along a": 2.22, "along b": 2.02, "along c": 1.97}, "birefringence_at_long_wavelengths": 0.203, "birefringence_at_589_nm": 0.25, "abbe_number": null, "onset_of_direct_absorption_at_1_per_μm_eV": 3.71, "onset_above_band_gap_eV": 1.25, "onset_of_direct_absorption_at_10_per_μm_eV": 3.99, "direct_absorption_at_589_nm_per_μm": 0, "efficiency_of_an_ideal_solar_cell_0.5_μm_thick_by_direct_absorption_percent": 3.7}, "ground_state": {"method": "r²SCAN+U+rVV10", "program": "dft", "energy_above_hull_meV_per_atom": 31, "magnetic_order": "antiferromagnetic"}, "notes_on_the_results": {"notes": ["Every transition is moved up by 0.89 eV, which makes the least direct gap 2.46 eV, as in HSE06. That is also its band gap.", "The transition across r²SCAN+U+rVV10's least direct gap, at the zone-boundary point k = (0.5, 1, 0), is forbidden or nearly so: its Kane energy 2|p|²/m is under 0.01 eV. No transition at that point up to 3.0 eV higher has a mean Kane energy of 1 eV.", "Direct absorption that is under 1 per μm, but can still matter in a thick piece, begins at the least direct gap of 2.46 eV.", "Some polarisation reaches 1 per μm at 3.14 eV, but from 3.24 to 3.69 eV none does, and only at 3.75 eV do they all. By axis, it is first reached at 3.75 eV along a, 3.14 eV along b and 3.17 eV along c. In between, the strongest absorption falls back to 0.19 per μm, at 3.66 eV.", "Up to 9 eV, the mean ε₂, smoothed by 0.1 eV, has peaks of 4.4 at 4.5 eV and 4.4 at 6.5 eV.", "The mean index rises by 0.0749 from 656 to 486 nm, for an Abbe number of 14.4, which doesn't count, since the crystal absorbs at or near those wavelengths.", "Sunlight (AM1.5G) offers 6.7 mA/cm² above the band gap of 2.46 eV, of which a film 500 nm thick on a mirror, with no reflection at its front, absorbs 1.9. With only the radiative loss of a perfect absorber with that gap, a film's efficiency would be 3.7%.", "A weaker band lies below the main absorption, and the onset at 1 per μm may be either's."]}, "run_times": {"this_property": ["HSE06 single point with band energies (8 atoms, 36 k-points, bands at 4 k-points, spin-polarised): 26 s on 16 vCPUs (Intel Xeon).", "r²SCAN+U+rVV10 single point with independent-particle optics (8 atoms, 200 k-points, 100-point k-mesh for the optics, 82 bands, k·p interpolation between the k-points, spin-polarised): 36 s on 16 vCPUs (Intel Xeon).", "r²SCAN+U+rVV10 single point with independent-particle optics (8 atoms, 200 k-points, 1 k-point for the optics, 25 empty bands, spin-polarised): 61 s on 16 vCPUs (AMD EPYC).", "Together these used 33 vCPU-minutes."]}}